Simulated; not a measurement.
{"reaction": "Si(NMe2)3(OMe) → Si(NMe2)3 + OMe", "what": "Loss of OMe from tris(dimethylamino)(methoxy)silane as a radical, in the gas", "ligands": {"NMe2": "dimethylamido", "OMe": "methoxo"}, "about": "Each species is calculated as one uncharged molecule in vacuum, in its lowest form found, whatever its form in a real solid, liquid or vapour. Molecules are chosen to fill series, and some have never been made.", "series": ["Loss of OMe from M(NMe2)3(OMe) as a radical, in the gas", "Loss of X from Si(NMe2)3X as a radical, in the gas", "Loss of OMe from Si(OMe)Z3 as a radical, in the gas", "Loss of OMe from Si(OMe)ₙ(NMe2)₄₋ₙ as a radical, in the gas"], "method": {"program": "The DFT code, in Gaussian basis sets, with all electrons and scalar relativity (X2C).", "structures": "Shapes, conformers and spins were searched with the learned potential OrbMol-v2. The lowest few of each spin were then relaxed in PBE0-D3(BJ), which also gave the harmonic vibrations. That used x2c-TZVPPall on C and H, and the energies' basis on other atoms.", "energies": "Single points on those structures, each with a search for lower electronic states, in x2c-TZVPPall (quadruple zeta from K on) with added diffuse functions, and with no counterpoise correction. Open shells are unrestricted, and so is a singlet where that lowers it. Each species has the spin that is lowest in ωB97M-V, which is the main method. ωB97M(2) is a double hybrid.", "CCSD(T)": "On restricted Hartree–Fock orbitals, in x2c-TZVPPall, plus MP2's change on going to x2c-QZVPPall with added diffuse functions. Hf to Hg instead have cc-pwCVTZ-PP and cc-pwCVQZ-PP, with core potentials. The valence is correlated, with any shells just under it, and the rest is frozen. It isn't extrapolated to a complete basis.", "thermal_terms": "An ideal gas at 1 bar, of rigid rotors with PBE0-D3(BJ)'s unscaled harmonic vibrations. The entropy of modes under about 100 cm⁻¹ is damped by Grimme's formula. Only one conformer counts, so entropies and free energies of floppy molecules are rough. All the methods share these terms, and the spin–orbit shift.", "charges_and_bond_orders": "Intrinsic charges and spin populations come from the DFT code's own form of intrinsic atomic orbitals, and bond orders are Wiberg–Mayer indices in similar orbitals.", "spin_orbit_coupling": "Only degenerate radicals' first-order lowering is counted, from their PBE0 orbitals, or for a free atom from the DFT code's built-in PBE atom."}, "check_against_measurements": "This reaction counts as unchecked, as the check had too few cases like it. On 36 measured main-group bond enthalpies (nearly all to H, halogens or alkyls, and none of them to Ga or In), ωB97M-V is off by a mean of 10 kJ/mol (3.1%), and passes the marks that were set beforehand.", "check_of_the_search": "Of 139 random reactions that were searched again, with 2.5 times the effort and other random starts, 0 of 263 species and 2 of 32 saddles came out over 4 kJ/mol lower. The largest fall in a barrier was 41 kJ/mol (13%). The reaction enthalpies moved by a mean of 0.1 kJ/mol (0.04%). That leaves out 1 whose repeat hadn't ended.", "products_less_reactants": {"enthalpy_at_298_K_kJ_per_mol": {"ωB97M-V": 509.4, "PBE0-D3(BJ)": 473.2, "r²SCAN-D4": 466.4, "ωB97M(2)": 508.6, "CCSD(T)": 511.5}, "agreement": "The 5 values agree on its sign. They span 45 kJ/mol, or 9% of ωB97M-V's.", "its_parts_kJ_per_mol": {"ωB97M-V electronic energy": 527.4, "spin–orbit shift": -0.8, "PBE0-D3(BJ) zero-point energy": -21.4, "heating to 298 K": 4.1}, "PBE0-D3(BJ)_entropy_at_298_K_J_per_mol_K": 190, "ωB97M-V_Gibbs_energy_at_1_bar_kJ_per_mol": {"298 K": 453, "500 K": 414, "700 K": 375}, "D3(BJ)_dispersion's_part_of_PBE0's_value_kJ_per_mol": 15.8}, "the_broken_bond_in_PBE0-D3(BJ)": {"ligand": "OMe", "distances_Å": {"Si–O": 1.649}, "bond_order": 0.73, "relaxed_force_constant_N_per_m": 435, "ligand's_intrinsic_charge_e": -0.47, "ligand's_Bader_charge_e": -0.84, "electronic_energy_to_part_the_unrelaxed_fragments_kJ_per_mol": 501, "their_relaxation_afterwards_kJ_per_mol": {"the rest": -5, "the ligand": -5}}, "ceilings_on_the_rate": {"method": "A rough ceiling, as no path was searched: the equilibrium constant, times the rate at which the two products would rejoin if every collision of hard spheres 5 Å across did so, and at most kT/h. A barrier to rejoining, a change of spin or the need to line up makes the real rate lower, perhaps by powers of ten. It's the forward rate alone, in the high-pressure limit, so a small molecule at a reactor's pressure can be far slower, and a surface far faster. The rates aren't checked against measurements, and an error of 10 kJ/mol changes one 8-fold at 300 °C. The methods share their entropies, whose error can be tenfold too, and isn't in the spread.", "200 °C": {"log10_of_the_rate_per_s": {"ωB97M-V": -36.4, "PBE0-D3(BJ)": -32.4, "r²SCAN-D4": -31.6, "ωB97M(2)": -36.3, "CCSD(T)": -36.6}, "spread_across_methods_in_powers_of_ten": 5.0, "in_ωB97M-V": {"set_by": "the products' parting", "ΔH_kJ_per_mol": 509, "log10_of_the_prefactor_of_exp(−ΔH/RT)_per_s": 19.8}}, "300 °C": {"log10_of_the_rate_per_s": {"ωB97M-V": -26.6, "PBE0-D3(BJ)": -23.3, "r²SCAN-D4": -22.7, "ωB97M(2)": -26.5, "CCSD(T)": -26.8}, "spread_across_methods_in_powers_of_ten": 4.1, "in_ωB97M-V": {"set_by": "the products' parting", "ΔH_kJ_per_mol": 508, "log10_of_the_prefactor_of_exp(−ΔH/RT)_per_s": 19.7}}, "400 °C": {"log10_of_the_rate_per_s": {"ωB97M-V": -19.7, "PBE0-D3(BJ)": -16.9, "r²SCAN-D4": -16.4, "ωB97M(2)": -19.7, "CCSD(T)": -19.9}, "spread_across_methods_in_powers_of_ten": 3.5, "in_ωB97M-V": {"set_by": "the products' parting", "ΔH_kJ_per_mol": 508, "log10_of_the_prefactor_of_exp(−ΔH/RT)_per_s": 19.7}}}, "species": [{"species": "Si(NMe2)3(OMe)", "name": "tris(dimethylamino)(methoxy)silane", "formula": "C7H21N3OSi", "spin": "singlet", "starts_relaxed": {"by the learned potential": 32, "by DFT, until clearly higher": 2}, "in_PBE0-D3(BJ)": {"bonds_to_the_centre": [{"ligand": "NMe2", "count": 3, "distances_Å": {"Si–N": 1.715}, "bond_order": 0.82, "relaxed_force_constant_N_per_m": 427, "ligand's_intrinsic_charge_e": -0.37}, {"ligand": "OMe", "count": 1, "distances_Å": {"Si–O": 1.649}, "bond_order": 0.73, "relaxed_force_constant_N_per_m": 435, "ligand's_intrinsic_charge_e": -0.47}], "angles_degrees": {"N–Si–N": [106, 111, 115], "N–Si–O": [103, 108, 114]}, "centre's_charge_e": {"intrinsic": 1.57, "Bader": 3.18}, "dipole_moment_D": 0.96, "highest_filled_level_eV": -5.95, "orbital_gap_eV": 5.69, "zero_point_energy_kJ_per_mol": 766.9, "entropy_at_298_K_J_per_mol_K": 553, "strongest_harmonic_infrared_bands_[cm⁻¹,km/mol]": [[1028, 406], [1149, 179], [2969, 202], [2982, 274], [3012, 262]], "atoms_Å": "Si 0.000 0.000 0.000; C 2.344 1.478 0.043; N 1.110 1.111 0.690; C 1.025 1.575 2.051; H 2.351 1.125 -0.988; H 2.472 2.568 0.028; H 3.220 1.053 0.552; H 1.844 1.183 2.670; H 0.082 1.264 2.503; H 1.077 2.671 2.102; C -2.687 -0.358 0.418; N -1.556 0.536 0.473; C -1.937 1.919 0.593; H -2.351 -1.391 0.325; H -3.343 -0.138 -0.435; H -3.295 -0.278 1.328; H -2.477 2.102 1.532; H -1.056 2.561 0.579; H -2.598 2.234 -0.227; C -0.205 0.920 -2.564; N 0.228 -0.136 -1.687; C 1.075 -1.111 -2.324; H -0.741 0.515 -3.431; H 0.636 1.517 -2.948; H -0.883 1.598 -2.043; H 1.341 -1.896 -1.619; H 0.560 -1.577 -3.174; H 2.003 -0.664 -2.712; C 0.331 -1.875 1.876; O 0.180 -1.555 0.518; H 1.232 -1.420 2.300; H 0.417 -2.959 1.969; H -0.532 -1.546 2.467"}}, {"species": "Si(NMe2)3", "name": "tris(dimethylamido)silicon", "formula": "C6H18N3Si", "spin": "doublet", "⟨S²⟩_in_ωB97M-V": 0.752, "starts_relaxed": {"by the learned potential": 32, "by DFT, until clearly higher": 1}, "in_PBE0-D3(BJ)": {"bonds_to_the_centre": [{"ligand": "NMe2", "count": 3, "distances_Å": {"Si–N": 1.728}, "bond_order": 0.89, "relaxed_force_constant_N_per_m": 370, "ligand's_intrinsic_charge_e": -0.33}], "angles_degrees": {"N–Si–N": [108, 110]}, "centre's_charge_e": {"intrinsic": 1.02, "Bader": 2.32}, "centre's_intrinsic_spin_population": 0.68, "dipole_moment_D": 0.96, "highest_filled_level_eV": -4.45, "orbital_gap_eV": 3.3, "zero_point_energy_kJ_per_mol": 650.1, "entropy_at_298_K_J_per_mol_K": 510, "strongest_harmonic_infrared_bands_[cm⁻¹,km/mol]": [[1016, 439], [1243, 182], [1325, 171], [2982, 630], [3016, 274]], "atoms_Å": "Si 0.000 0.000 0.000; C -2.294 -1.256 -1.024; N -1.234 -1.208 -0.052; C -1.082 -2.426 0.703; H -3.261 -1.434 -0.537; H -2.355 -0.309 -1.560; H -2.146 -2.060 -1.758; H -0.238 -2.343 1.391; H -0.901 -3.293 0.054; H -1.980 -2.638 1.297; C 0.064 0.941 -2.590; N -0.280 1.191 -1.214; C -0.769 2.521 -0.964; H -0.813 1.019 -3.247; H 0.477 -0.064 -2.700; H 0.816 1.653 -2.955; H -0.973 2.652 0.098; H -1.700 2.715 -1.516; H -0.042 3.284 -1.272; C 1.098 1.516 2.009; N -0.021 0.727 1.562; C -1.047 0.552 2.556; H 1.855 1.578 1.225; H 1.572 1.080 2.899; H 0.791 2.539 2.265; H -0.662 0.051 3.454; H -1.862 -0.047 2.151; H -1.459 1.520 2.874"}}, {"species": "OMe", "name": "methoxyl radical", "formula": "CH3O", "smiles": "C[O]", "spin": "doublet", "⟨S²⟩_in_ωB97M-V": 0.754}], "run_times": ["search over shapes, conformers and spins, with the learned potential OrbMol-v2, 3 runs (5 to 33 atoms): 16 to 184 s each on 4 vCPUs (AMD EPYC).", "PBE0-D3(BJ) relaxations and vibrations, in the DFT code, 2 runs (28 to 33 atoms): 95 to 207 s each on 16 vCPUs (AMD EPYC).", "single points in four functionals, with PBE0's charges and bond orders, in the DFT code, 2 runs (28 to 33 atoms): 55 to 180 s each on 16 vCPUs (AMD EPYC).", "PBE0-D3(BJ) relaxations and vibrations, in the DFT code (5 atoms): 26 s on 4 vCPUs (AMD EPYC).", "single points in four functionals, with PBE0's charges and bond orders, in the DFT code (5 atoms): 17 s on 4 vCPUs (AMD EPYC).", "CCSD(T) in a triple-zeta basis, and MP2 in a quadruple-zeta one, in the DFT code, 2 runs (28 to 33 atoms): 60 to 63 s each on one H200.", "CCSD(T) in a triple-zeta basis, and MP2 in a quadruple-zeta one, in the DFT code (5 atoms): 16 s on 4 vCPUs (AMD EPYC).", "PBE0-D3(BJ) single points of the two unrelaxed fragments, in the DFT code (28 atoms): 13 s on 8 vCPUs (AMD EPYC)."]}